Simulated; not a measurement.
{"formula": "Ba2ZnTeS5", "space_group": "Cmc2_1", "property": "spontaneous polarisation and its reversal", "method": {"name": "r²SCAN+rVV10, with a search for a non-polar structure from which the Berry phase could be followed, at 0 K", "program": "The DFT code, with our own scripts for that search", "known_error": "In our tests on eight crystals a second program repeated the reference's energy within about 4 meV per atom, but those references all had sound paths to their crystals, and lay less than 200 meV per atom above them."}, "notes": ["The reference was relaxed with its symmetry held, and is given with its own axes, origin and order of sites.", "The search went on to far references, which take a large shear, or a shift of over 1.2 Å for some atom or 0.56 Å as a root mean square.", "Of two far references that were found, DFT was given only the one that a learned potential, PET-OMat, chose after relaxing each itself. No value here is the potential's.", "References were sought only in the crystal's primitive cell. An antipolar order that needs a larger cell wasn't tried, and could lie far lower, even below the crystal.", "The values leave out spin–orbit coupling.", "The remaining notes are on the crystal's structure and ground state.", "Without spin–orbit coupling, a narrow gap in r²SCAN+rVV10 of a compound of Sb, Te, Hg or Tl can be too wide as well as too narrow."], "caution": "Some of these results are doubtful; see the notes after them.", "values": {"spontaneous_polarisation_μC_per_cm2": null, "switching_barrier_upper_bound_meV_per_atom": null, "polar_well_depth_upper_bound_meV_per_atom": null, "ideal_switching_field_upper_bound_MV_per_cm": null, "reference_energy_above_the_crystal_meV_per_atom": 90.4, "reference_structure": {"space_group": "Cmcm", "cell": {"a": 4.231, "b": 18.927, "c": 11.221}, "sites": [["Ba", "8f", 0, 0.3849, 0.0347], ["Zn", "4c", 0, 0.0248, 0.25], ["Te", "4c", 0, 0.7289, 0.25], ["S", "4a", 0, 0, 0], ["S", "4c", 0, 0.5701, 0.25], ["S", "4c", 0, 0.86, 0.25], ["S", "8f", 0, 0.2205, 0.0983]]}}, "structure": {"cell": {"a": 4.059, "b": 18.083, "c": 12.523}, "sites": [["Ba", "4a", 0, 0.1044, 0], ["Ba", "4a", 0, 0.1252, 0.385], ["Zn", "4a", 0, 0.4439, 0.2368], ["Te", "4a", 0, 0.2152, 0.6723], ["S", "4a", 0, 0.0553, 0.6419], ["S", "4a", 0, 0.2785, 0.0307], ["S", "4a", 0, 0.3057, 0.3146], ["S", "4a", 0, 0.3509, 0.6901], ["S", "4a", 0, 0.5002, 0.3986]], "relaxed_in": "r²SCAN+rVV10", "starting_structure": "a calculated one from the Alexandria database"}, "ground_state": {"method": "r²SCAN+rVV10", "program": "dft", "energy_above_hull_meV_per_atom": 54, "magnetic_order": "none"}, "notes_on_the_results": {"notes": ["No polarisation or barrier is given. The reference is a non-polar structure halfway to the reversed crystal, but it has no gap, or one under 0.15 eV, in r²SCAN+rVV10 (whose gaps are usually too narrow). Each atom is taken straight to a nearby place of its kind in the reversed copy, so routes on which a group turns far, and most on which layers slide, aren't tried.", "With no path to it, a reference this high says little of how firmly the crystal is polar, and no depth is given for the polar well.", "A far one, in space group C2/c, lies 210 meV per atom above the crystal. It gives no polarisation, since it has no gap, or one under 0.15 eV, in r²SCAN+rVV10 (whose gaps are usually too narrow)."]}, "run_times": {"this_property": ["r²SCAN+rVV10 relaxation, 4 runs (18 atoms): from 14 s (80 k-points, 6 steps) to 30 s (81 k-points, 15 steps) on 16 vCPUs, summing to 86 s.", "r²SCAN+rVV10 single point, 2 runs (18 atoms, 240 k-points): 15 to 22 s each on 16 vCPUs (Intel Xeon).", "r²SCAN+rVV10 single point with band energies, 3 runs (18 atoms, 120 k-points): from 9 s (bands at 10 k-points) to 21 s (bands at 119 k-points) on 16 vCPUs (Intel Xeon), summing to 41 s.", "The learned potential PET-OMat, screening of polarisation-switching paths (18 atoms, 2 paths): 25 s on 4 vCPUs (Intel Xeon).", "Together these used 45 vCPU-minutes."]}}